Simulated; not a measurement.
{"material": "amorphous Tm₀.₅Zn₀.₅O₀.₉₁N₀.₂₃ on 4H-SiC", "family": "amorphous insulators on GaN and silicon carbide", "design": {"channel": "4H-SiC", "host": "Tm", "guest": "Zn", "share": 0.5, "nitrogen": 0.2}, "what": "one cell of amorphous Tm₀.₅Zn₀.₅O₀.₉₁N₀.₂₃", "formula": "Tm27Zn27N13O48", "method": "Quenched from the melt with the learned potential PET-MAD, which also gave the vibrations, and relaxed with its cell in r²SCAN (our DFT code). The gap with vibrations is from one snapshot, so its difference from the gap at rest is noisy. A gap is at Γ. It passes over one filled level for every 20 anions, and up to as many empty ones that are spread over fewer than ten atoms. The optical permittivity is from r²SCAN in VASP.", "check_against_measurements": {"summary": "Barriers for holes were compared with 18 photoemission values from three groups, mostly of simple oxides on GaN. A change of insulator within one group's values was 0.63 eV off, against 1.03 eV for predicting no change, but among the metal oxides alone it was hardly better than predicting no change. Barriers for electrons failed the same check (1.6 eV off, no better than no change), and oxynitrides, the interface's own dipole and the other properties are unchecked.", "properties": {"barrier for holes": {"bar": "missed, with an error in a change of 0.63 eV, where 0.5 was allowed and predicting no change gives 1.03", "least_change_taken_as_resolved": "0.65 eV"}}, "failed": {"barrier for electrons": "an error in a change of 1.63 eV, against a bar of 0.50 and 1.60 for predicting no change"}}, "known_limit": "Against 12 measured cases on GaN and SiC, ten of this method's conduction edges were within about 0.8 eV, as often high as low. MgO's was about 3 eV too low, and that of an oxide of Al and Ti 1.5 eV too high. So a change in the barrier for electrons between insulators was no better than predicting none. Where our DFT code holds a lanthanide's 4f shell in the core, it uses pslibrary's PAW files with an added f projector. That projector was set by agreement with VASP, so a repeat in VASP isn't wholly independent.", "caveats": ["The learned potential treated Tm as Lu. DFT has Tm with its 4f shell in the core, so the edges leave out any 4f levels.", "By our own rule, a cell is partly crystallised if its cations' strongest Bragg peak is over half a perfect crystal's. Glassy ones have 0.15 to 0.4 of it, and some lie between.", "The hybrid's gaps of these glasses can miss those of real films by about 2 eV either way. Silica's is 9.9 eV against a measured 8.9 (Afanas'ev and Stesmans, 2000), and MgO's barriers on GaN are 2.3 eV for holes and 0.1 for electrons, against a measured 1.2 and 2.8 (Supardan and colleagues, 2019)."], "quench_ps": 14.7, "partly_crystallised": false, "density_g_cm3": 8.017, "optical_permittivity_zz": 4.568, "gap_ev": {"r2scan": 2.162, "hse06": 3.09, "dielectric_dependent_pbe0": 3.557, "dielectric_dependent_pbe0_with_vibrations": 3.356}, "cations": {"Tm": {"anions_around": 6.259, "median_bond_angstrom": 2.264}, "Zn": {"anions_around": 3.667, "median_bond_angstrom": 1.989}}, "largest_force_left_ev_angstrom": 0.044, "structure_from_learned_potential": {"lattice_angstrom": [[11.566, 0.0, 0.0], [0.0, 11.566, 0.0], [0.0, 0.0, 11.566]], "sites_fractional": [["Zn", 0.7957, 0.4668, 0.5691], ["Tm", 0.8656, 0.4625, 0.0786], ["Tm", 0.4955, 0.3827, 0.1603], ["Tm", 0.8876, 0.6208, 0.8459], ["Tm", 0.4448, 0.096, 0.2386], ["O", 0.9229, 0.3477, 0.567], ["O", 0.0012, 0.4375, 0.2092], ["N", 0.6498, 0.7848, 0.3729], ["Tm", 0.867, 0.313, 0.756], ["Zn", 0.9389, 0.7187, 0.5871], ["O", 0.6892, 0.943, 0.633], ["O", 0.2102, 0.8841, 0.1311], ["Tm", 0.5979, 0.4455, 0.8888], ["O", 0.8341, 0.9921, 0.887], ["O", 0.0149, 0.7686, 0.8206], ["O", 0.4852, 0.3298, 0.7855], ["O", 0.3222, 0.7386, 0.3803], ["O", 0.8006, 0.7178, 0.7058], ["O", 0.4578, 0.5604, 0.8251], ["Tm", 0.406, 0.7315, 0.7552], ["O", 0.7448, 0.5566, 0.9509], ["Zn", 0.653, 0.6324, 0.4478], ["Tm", 0.5197, 0.9129, 0.9884], ["Tm", 0.2491, 0.0268, 0.9917], ["Zn", 0.7099, 0.118, 0.2921], ["Zn", 0.0615, 0.4367, 0.6471], ["Zn", 0.8081, 0.0904, 0.5859], ["N", 0.7975, 0.5426, 0.4222], ["Zn", 0.5299, 0.3199, 0.4064], ["Tm", 0.104, 0.9548, 0.5454], ["O", 0.0374, 0.6415, 0.3263], ["Zn", 0.3348, 0.9726, 0.7424], ["Tm", 0.9765, 0.4689, 0.3922], ["O", 0.6009, 0.0384, 0.8718], ["O", 0.5375, 0.4794, 0.3215], ["N", 0.6431, 0.0212, 0.1699], ["N", 0.7223, 0.461, 0.7201], ["Zn", 0.596, 0.0744, 0.6821], ["O", 0.5624, 0.2306, 0.2797], ["Zn", 0.7083, 0.4803, 0.2931], ["O", 0.241, 0.4549, 0.8661], ["Tm", 0.9922, 0.1837, 0.9861], ["O", 0.2545, 0.7024, 0.8771], ["Tm", 0.7138, 0.8635, 0.8011], ["Tm", 0.1748, 0.174, 0.7181], ["N", 0.432, 0.0932, 0.6754], ["O", 0.4399, 0.9735, 0.3792], ["O", 0.2837, 0.4925, 0.4292], ["N", 0.8225, 0.2773, 0.943], ["Zn", 0.0842, 0.4845, 0.9259], ["Tm", 0.9958, 0.9615, 0.8002], ["O", 0.9039, 0.8747, 0.2133], ["Zn", 0.0722, 0.5909, 0.1674], ["O", 0.7181, 0.3785, 0.1655], ["O", 0.0804, 0.3407, 0.0159], ["O", 0.1024, 0.7788, 0.5854], ["Tm", 0.8013, 0.961, 0.0788], ["Zn", 0.1528, 0.7097, 0.7335], ["O", 0.9108, 0.0992, 0.1271], ["Zn", 0.9416, 0.2211, 0.4328], ["O", 0.2317, 0.6427, 0.115], ["O", 0.3757, 0.8601, 0.6166], ["O", 0.0773, 0.0004, 0.363], ["N", 0.0822, 0.2909, 0.3792], ["N", 0.8188, 0.1127, 0.4152], ["Zn", 0.6124, 0.8814, 0.2502], ["Zn", 0.3797, 0.0298, 0.5234], ["O", 0.1666, 0.9847, 0.7298], ["Tm", 0.8623, 0.7191, 0.3087], ["Tm", 0.1907, 0.6469, 0.4778], ["Tm", 0.3381, 0.5578, 0.984], ["N", 0.9991, 0.6077, 0.0107], ["O", 0.5168, 0.5298, 0.048], ["O", 0.3599, 0.9089, 0.8917], ["Zn", 0.7456, 0.1363, 0.8598], ["O", 0.3151, 0.3911, 0.0969], ["O", 0.5535, 0.2895, 0.0063], ["Tm", 0.1625, 0.3114, 0.1938], ["Zn", 0.6474, 0.6072, 0.6774], ["Tm", 0.326, 0.7681, 0.2034], ["Zn", 0.9026, 0.9736, 0.3739], ["O", 0.0659, 0.9577, 0.9759], ["N", 0.4874, 0.3705, 0.5525], ["O", 0.0079, 0.1789, 0.7971], ["Zn", 0.247, 0.3094, 0.9582], ["O", 0.5566, 0.7875, 0.8376], ["N", 0.2746, 0.1737, 0.8749], ["O", 0.1457, 0.1416, 0.1149], ["O", 0.9793, 0.4697, 0.7896], ["O", 0.4188, 0.0644, 0.0585], ["O", 0.71, 0.8208, 0.997], ["O", 0.2244, 0.1004, 0.5358], ["Tm", 0.3487, 0.4554, 0.7121], ["Tm", 0.1192, 0.7628, 0.9862], ["Tm", 0.6468, 0.6653, 0.07], ["Zn", 0.2077, 0.3554, 0.4681], ["N", 0.7229, 0.1918, 0.6936], ["O", 0.9522, 0.0087, 0.6223], ["O", 0.8863, 0.8242, 0.464], ["O", 0.2715, 0.6156, 0.6516], ["N", 0.5289, 0.6468, 0.567], ["O", 0.2047, 0.346, 0.6402], ["O", 0.7783, 0.6091, 0.1821], ["Tm", 0.4659, 0.8024, 0.4686], ["Tm", 0.0587, 0.9899, 0.1786], ["O", 0.0299, 0.5651, 0.5475], ["Zn", 0.1794, 0.1447, 0.3796], ["Tm", 0.4639, 0.1737, 0.8864], ["Zn", 0.4286, 0.2371, 0.6138], ["Zn", 0.4444, 0.5238, 0.4728], ["Zn", 0.6236, 0.3317, 0.6593], ["Zn", 0.7095, 0.2506, 0.0613], ["Zn", 0.7237, 0.8625, 0.4995], ["O", 0.3065, 0.2095, 0.2875], ["O", 0.4965, 0.7863, 0.1329]]}, "structure_after_r2scan": {"lattice_angstrom": [[11.435, 0.471, 0.488], [0.471, 11.756, -0.246], [0.488, -0.246, 11.257]], "sites_fractional": [["Zn", 0.7868, 0.4925, 0.5884], ["Tm", 0.8683, 0.4551, 0.0878], ["Tm", 0.4229, 0.4039, 0.209], ["Tm", 0.8619, 0.6434, 0.8709], ["Tm", 0.483, 0.1086, 0.2087], ["O", 0.935, 0.3577, 0.5744], ["O", 0.9985, 0.4464, 0.2232], ["N", 0.655, 0.7861, 0.3597], ["Tm", 0.8571, 0.3236, 0.76], ["Zn", 0.9441, 0.7185, 0.5776], ["O", 0.7237, 0.9603, 0.6102], ["O", 0.1774, 0.906, 0.11], ["Tm", 0.6038, 0.4319, 0.9095], ["O", 0.8217, 0.9844, 0.8566], ["O", 0.9991, 0.7682, 0.8465], ["O", 0.4848, 0.3287, 0.82], ["O", 0.29, 0.7723, 0.3991], ["O", 0.8176, 0.7164, 0.7012], ["O", 0.4526, 0.573, 0.8304], ["Tm", 0.3828, 0.7464, 0.7558], ["O", 0.7387, 0.5387, 0.9712], ["Zn", 0.6681, 0.648, 0.4608], ["Tm", 0.5106, 0.9027, 0.9812], ["Tm", 0.2238, 0.0226, 0.9673], ["Zn", 0.7863, 0.1638, 0.2855], ["Zn", 0.0723, 0.4348, 0.6591], ["Zn", 0.8355, 0.0986, 0.5736], ["N", 0.8071, 0.5467, 0.4335], ["Zn", 0.5401, 0.2895, 0.4093], ["Tm", 0.1889, 0.9225, 0.5409], ["O", 0.05, 0.6335, 0.3419], ["Zn", 0.3654, 0.9955, 0.7292], ["Tm", 0.9887, 0.4703, 0.4121], ["O", 0.5836, 0.0399, 0.8547], ["O", 0.5572, 0.4438, 0.3242], ["N", 0.6234, 0.9806, 0.119], ["N", 0.6995, 0.4667, 0.7308], ["Zn", 0.61, 0.0945, 0.6638], ["O", 0.6192, 0.1684, 0.3158], ["Zn", 0.7229, 0.4616, 0.3149], ["O", 0.2319, 0.472, 0.8734], ["Tm", 0.9598, 0.1765, 0.9844], ["O", 0.2361, 0.7129, 0.8889], ["Tm", 0.7105, 0.8646, 0.7691], ["Tm", 0.1642, 0.1718, 0.7068], ["N", 0.4539, 0.0897, 0.6281], ["O", 0.4301, 0.9604, 0.3315], ["O", 0.3107, 0.4922, 0.3904], ["N", 0.7682, 0.2802, 0.9414], ["Zn", 0.068, 0.4984, 0.9301], ["Tm", 0.0028, 0.9424, 0.7764], ["O", 0.928, 0.8474, 0.1619], ["Zn", 0.0924, 0.5798, 0.1734], ["O", 0.7871, 0.3304, 0.2094], ["O", 0.0349, 0.3424, 0.0076], ["O", 0.0942, 0.7858, 0.609], ["Tm", 0.8034, 0.9345, 0.0438], ["Zn", 0.1374, 0.6919, 0.748], ["O", 0.8587, 0.093, 0.1265], ["Zn", 0.9667, 0.2308, 0.4533], ["O", 0.2219, 0.6776, 0.1371], ["O", 0.3622, 0.8651, 0.6063], ["O", 0.1312, 0.9679, 0.3521], ["N", 0.1107, 0.2874, 0.3748], ["N", 0.8928, 0.1022, 0.3955], ["Zn", 0.6146, 0.8936, 0.25], ["Zn", 0.4104, 0.0518, 0.4744], ["O", 0.1819, 0.9919, 0.7397], ["Tm", 0.8768, 0.7085, 0.2808], ["Tm", 0.197, 0.6352, 0.4712], ["Tm", 0.328, 0.579, 0.9956], ["N", 0.9836, 0.6126, 0.0415], ["O", 0.4995, 0.5207, 0.0697], ["O", 0.362, 0.9079, 0.869], ["Zn", 0.7304, 0.1365, 0.8519], ["O", 0.2681, 0.4097, 0.1012], ["O", 0.5168, 0.26, 0.0887], ["Tm", 0.1282, 0.3113, 0.1768], ["Zn", 0.599, 0.6116, 0.7131], ["Tm", 0.296, 0.8266, 0.2162], ["Zn", 0.965, 0.9528, 0.4399], ["O", 0.0316, 0.9854, 0.9612], ["N", 0.4852, 0.3678, 0.5625], ["O", 0.9922, 0.1883, 0.7932], ["Zn", 0.2262, 0.3238, 0.9376], ["O", 0.5593, 0.7745, 0.796], ["N", 0.2695, 0.1794, 0.8658], ["O", 0.1041, 0.1437, 0.1121], ["O", 0.9647, 0.4769, 0.8001], ["O", 0.3895, 0.054, 0.056], ["O", 0.7244, 0.7803, 0.9642], ["O", 0.2401, 0.099, 0.5247], ["Tm", 0.3578, 0.4619, 0.7193], ["Tm", 0.0838, 0.7736, 0.0163], ["Tm", 0.6282, 0.656, 0.0889], ["Zn", 0.2556, 0.3409, 0.4386], ["N", 0.7321, 0.1994, 0.6831], ["O", 0.9983, 0.0112, 0.5977], ["O", 0.8927, 0.8119, 0.4437], ["O", 0.2739, 0.6138, 0.6506], ["N", 0.5208, 0.6478, 0.56], ["O", 0.2257, 0.3417, 0.6323], ["O", 0.7582, 0.5923, 0.2002], ["Tm", 0.4603, 0.7928, 0.455], ["Tm", 0.0215, 0.0063, 0.1959], ["O", 0.047, 0.564, 0.5634], ["Zn", 0.1658, 0.1278, 0.3813], ["Tm", 0.4546, 0.1787, 0.9216], ["Zn", 0.4059, 0.2424, 0.6185], ["Zn", 0.4656, 0.5139, 0.4741], ["Zn", 0.6195, 0.3347, 0.6593], ["Zn", 0.6897, 0.2577, 0.0978], ["Zn", 0.7259, 0.8761, 0.4706], ["O", 0.3789, 0.2544, 0.3206], ["O", 0.4602, 0.7746, 0.1075]]}, "run_times": ["r²SCAN and HSE06 on the channel's crystal in our DFT code (8 atoms): 8 s on 16 vCPUs (Intel Xeon).", "melt, quench and vibrations of the glass with PET-MAD, 6 runs (115 atoms): 1,995 to 2,146 s each on 4 vCPUs (AMD EPYC).", "r²SCAN relaxation of the glass in our DFT code, 6 runs (115 atoms): 164 to 689 s each on 16 vCPUs (AMD EPYC, Intel Xeon).", "levels of the glass in our DFT code, once with HSE06 and twice with dielectric-dependent PBE0, 6 runs (115 atoms): 320 to 669 s each on 16 vCPUs (AMD EPYC, Intel Xeon).", "melt and quench of the insulator on the channel with PET-MAD, 10 runs (290 atoms): 926 to 1,637 s each on 16 vCPUs (AMD EPYC).", "r²SCAN relaxation of the stack in our DFT code, 10 runs (386 atoms): 389 to 880 s each on 16 vCPUs (AMD EPYC, Intel Xeon)."]}